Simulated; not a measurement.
{"compound": "Hf(C5H5)2Cl2", "formula": "C10H10Cl2Hf", "g_per_mol": 379.6, "ligands_with_charges_guessed_from_their_bond_lengths": {"C5H5": "c1cc[cH-]c1, bound by 5 C in the start", "Cl": "[Cl-], bound by 1 Cl in the start"}, "crystal": "This packing is hypothetical. The start is the measured structure of Zr(C5H5)2Cl2 (at 298 K, Corey et al., 1995, doi:10.1107/S0108270194011509; COD 2003328), with its Zr replaced by Hf. A real crystal of the compound, if there is one, may pack or join in another way, which would probably make it less volatile. As it's used here, it's in P-1 and is made of molecules, with 4 C10H10Cl2Hf in a primitive cell.", "method": "Plane-wave PAW DFT in VASP 6.6.1, at 520 eV, without spin–orbit coupling. rev-vdW-DF2 relaxed the crystal, with its cell and in its starting symmetry unless a mode at Γ proved clearly unstable, and the free molecule. r²SCAN-D4, r²SCAN+rVV10 and, in all but the dearest crystals, PBE0-D4 are single points on those structures. The compound is taken to stay this crystal and to evaporate whole: melting, other crystal forms, the loss of a ligand and decomposition weren't calculated, so a value doesn't show that it can be sublimed. Each molecule is in a cube that keeps it over 9 Å from its images, with a dipole correction. The crystal's k-mesh is 2×2×2 for its energies, in a primitive cell of 8.0×11.7×12.1 Å. PBE0's exact exchange is cut off at 7 Å in both phases. No larger or smaller molecule was tried in the vapour. Every method shares rev-vdW-DF2's harmonic vibrations. The crystal has no thermal expansion or disorder, which overstates the entropy of sublimation and the pressure. The gas is ideal, with one conformer and any mirror image. Above its melting point the real pressure is the liquid's, which is lower. The vibrations come from finite differences, of 0.015 Å in the gas and 0.015 Å in the crystal, in a cell of 184 atoms at one k-point, with Phonopy and no dipole–dipole correction. Imaginary modes count as real, and none as under 8 cm⁻¹. By our own approximation, each group that can turn has a weak further spring, so that its entropy tends to a free rotor's and doesn't grow without limit.", "known_errors": ["In a check against measurements, rev-vdW-DF2 met our marks for enthalpies and temperatures, but missed our mark for changes between like compounds. They're mostly halides, carbonyls, cyclopentadienyls and β-diketonates, with no amide or alkoxide. Some vibrations, single points and gases' shapes were redone after its first scores.", "On 69 measured crystals the enthalpy's mean error was 13% in rev-vdW-DF2, 13% in r²SCAN-D4, 19% in r²SCAN+rVV10 and 11% in PBE0-D4, with biases of +8%, +3%, +17% and +3%. Part of that is the measurements', as two of one compound differ by 13% on average, in the 39 that have several. In rev-vdW-DF2 the change between 92 like pairs was off by 14 kJ/mol (81% of its mean size), with the right sign in 40 of the 53 changes of 10 kJ/mol or more.", "On 29, the kelvins at which a measured pressure is reached were off by 8%, 12%, 8% and 12%, in that order of methods, and the pressures by a mean 1.0, 1.6, 1.0 and 1.7 powers of ten. For the 16 metal-organics, hypothetical packings included, log10 of the calculated pressure over the measured one averaged +1.2, +1.9, +0.1 and +2.4, and 9 M(acac)3's entropies of sublimation were 12 to 20% too high, which r²SCAN+rVV10's high enthalpies offset.", "Hypothetical packings were off by 24% in 25 enthalpies and 15% in 6 temperatures, in rev-vdW-DF2. The worst temperature, ZrBr4's, was off by -44%.", "A second DFT program, our DFT code, repeated 44 early crystals' static energies on the same structures. It differed by a mean 1.5% in r²SCAN+rVV10, but was always lower in rev-vdW-DF2: by 4 to 7% for compounds with carbon, and by up to 18% for halides.", "In small crystals, 680 eV (six tested) or finer grids (five) moved the static energies by 0.6% at most. Another 3 Å on the least vacuum and the mesh's least repeat (eleven) moved them by up to 0.3%, or 2% in SbI3. A larger cell for the vibrations moved six crystals' entropies by up to 1.6%, and their lowest optical modes by up to 7%, but in 39 whose first cell had forces of over 0.04 eV/Å it moved the entropy by up to 6%, and in 17 of those a low mode by 10 to 58%. ", "For a random 30 early molecules of over 35 atoms, a longer search of the gas's shapes, from another seed, gained at most 0.6 kJ/mol (0.3% of the static energy). "], "spin": {"net_unpaired_electrons": "0", "about": "No other spin of the crystal's own molecule was calculated."}, "sublimation": [{"change": "Hf(C5H5)2Cl2, crystal → Hf(C5H5)2Cl2, gas", "static_energy_kJ_per_mol": {"rev-vdW-DF2": 113.6, "r²SCAN-D4": 97.0, "r²SCAN+rVV10": 114.9, "PBE0-D4": 100.3, "range": "17.9 kJ/mol, 17% of their mean size"}, "enthalpy_at_298_K_kJ_per_mol": {"rev-vdW-DF2": 108.4, "r²SCAN-D4": 91.7, "r²SCAN+rVV10": 109.6, "PBE0-D4": 95.1, "range": "17.9 kJ/mol, 18% of their mean size"}, "entropy_at_298_K_and_1_bar_J_per_mol_K": 204, "zero_point_change_kJ_per_mol": -2.6}], "vapour_pressure_over_the_crystal": {"°C": [25, 100, 150, 200], "log10_Pa": {"r²SCAN-D4": [-0.4, 2.8, 4.3, 5.5], "r²SCAN+rVV10": [-3.5, 0.3, 2.1, 3.5], "PBE0-D4": [-1.0, 2.3, 3.9, 5.1]}, "K_at_which_it_is_133_Pa_(1_Torr)": {"rev-vdW-DF2": 420, "r²SCAN-D4": 354, "r²SCAN+rVV10": 425, "PBE0-D4": 367, "range": "71 K, 18% of their mean size"}}, "parts_of_the_first_static_energy_kJ_per_mol": {"parting_the_rigid_molecules_in_rev-vdW-DF2": 116.8, "their_relaxing_in_the_gas_in_rev-vdW-DF2": -3.2, "the_D4_term_of_r²SCAN-D4": 50.5, "the_D4_term_of_PBE0-D4": 88.2}, "in_rev-vdW-DF2": {"mean_bonds_Å": {"relaxed_crystal": {"Hf–Cl": 2.429, "Hf–C": 2.495}, "gas": {"Hf–Cl": 2.398, "Hf–C": 2.508}}, "crystal": {"density_g_per_cm3": 2.441, "short_contacts_between_molecules_Å": {"Cl···H": 2.62, "C···C": 3.22, "H···H": 2.13}, "lowest_optical_modes_at_Γ_cm-1": "22 30 31 32 34 35 42 45 46 46 49 52", "space_group": "P-1", "hall_symbol": "-P 1", "cell_Å_and_degrees": [7.952, 11.686, 12.139, 70.131, 76.887, 86.951], "fractional_sites": "Hf 0.1036 0.2371 0.1110; Hf 0.6662 0.2644 0.6194; Cl 0.2665 0.0768 0.0524; Cl 0.1351 0.3838 0.9098; Cl 0.7050 0.4224 0.4238; Cl 0.9124 0.1451 0.5690; C 0.2190 0.4103 0.1487; C 0.1289 0.3310 0.2612; C 0.3670 0.3496 0.1069; C 0.2193 0.2195 0.2886; C 0.3681 0.2327 0.1941; C 0.8429 0.1582 0.2739; C 0.8797 0.0710 0.2150; C 0.7968 0.2682 0.1907; C 0.8537 0.1254 0.0960; C 0.8004 0.2461 0.0821; C 0.5206 0.0805 0.6146; C 0.4652 0.0893 0.7315; C 0.4594 0.1822 0.5322; C 0.3632 0.1948 0.7214; C 0.3622 0.2531 0.5984; C 0.6546 0.2625 0.8253; C 0.8329 0.2635 0.7720; C 0.5868 0.3760 0.7629; C 0.8760 0.3762 0.6766; C 0.7245 0.4458 0.6726; H 0.1775 0.5005 0.1020; H 0.0111 0.3513 0.3167; H 0.4598 0.3853 0.0214; H 0.1807 0.1397 0.3686; H 0.4638 0.1640 0.1878; H 0.8516 0.1444 0.3658; H 0.9221 0.9790 0.2545; H 0.7621 0.3528 0.2083; H 0.8720 0.0816 0.0281; H 0.7723 0.3112 0.0005; H 0.6017 0.0104 0.5915; H 0.4931 0.0263 0.8145; H 0.4857 0.2046 0.4351; H 0.2988 0.2256 0.7952; H 0.3009 0.3389 0.5618; H 0.5814 0.1886 0.8999; H 0.9206 0.1894 0.7977; H 0.4540 0.4046 0.7824; H 0.0028 0.4044 0.6177; H 0.7135 0.5366 0.6103"}, "gas": {"Hf(C5H5)2Cl2": {"search": "The learned potential OrbMol-v2 relaxed 16 shaken starts, with any groups turned, and no other isomer tried. DFT relaxed the shape that it has in the crystal's start, and the potential's lowest. They ended within 0.3 kJ/mol. One ring was then turned halfway to its next atom and it was relaxed again, which lowered it by 0.3 kJ/mol.", "ligand_atoms_at_bonding_distance": "Hf has 10 C and 2 Cl", "dipole_D": 4.3, "symmetry_within_0.3_Å": {"symmetry_number": 2, "is_chiral": true}, "lowest_modes_cm-1": "21 47 111 128 141 142 160 237 249 274 276 292", "structure_Å": "Hf 0.024 0.017 -0.012; Cl 0.189 2.363 -0.479; Cl 2.211 -0.657 -0.730; C -1.281 -1.868 -0.975; C -2.232 -0.869 -0.607; C -0.518 -1.360 -2.059; C -2.026 0.257 -1.438; C -0.959 -0.045 -2.333; C -1.126 0.156 2.188; C 0.010 0.998 2.315; C -0.660 -1.187 2.064; C 1.169 0.194 2.228; C 0.754 -1.161 2.079; H -1.178 -2.854 -0.528; H -2.982 -0.958 0.175; H 0.305 -1.871 -2.551; H -2.562 1.201 -1.384; H -0.535 0.634 -3.068; H -2.165 0.477 2.213; H -0.010 2.080 2.402; H -1.281 -2.074 1.973; H 2.197 0.548 2.230; H 1.413 -2.018 1.962"}}}, "run_times": ["r²SCAN single point on a molecule, to choose its spin, in VASP (23 atoms): 65 s on 16 vCPUs (AMD EPYC).", "rev-vdW-DF2 relaxation of a crystal and its cell in VASP (92 atoms): 3,364 s on 16 vCPUs (Intel Xeon).", "rev-vdW-DF2 force constants of a crystal by finite differences in VASP, 6 runs (184 atoms): 4,527 to 5,982 s each on 16 vCPUs (AMD EPYC, Intel Xeon).", "phonons and free energies from the force constants, in Phonopy (92 atoms): 3 s on 4 vCPUs (Intel Xeon).", "single points on a crystal, up to r²SCAN+rVV10, in VASP (92 atoms): 497 s on 16 vCPUs (AMD EPYC).", "single points on a crystal, up to PBE0, in VASP (92 atoms): 3,202 s on 32 vCPUs (AMD EPYC).", "rev-vdW-DF2 single point on a molecule in its crystal's shape, in VASP, 2 runs (23 atoms): 86 to 137 s each on 16 vCPUs (AMD EPYC, Intel Xeon).", "a search of a molecule's shapes, with the learned potential OrbMol-v2 (23 atoms): 67 s on 8 vCPUs (AMD EPYC).", "rev-vdW-DF2 relaxation of a molecule in VASP, 3 runs (23 atoms): 350 to 822 s each on 16 vCPUs (AMD EPYC, Intel Xeon).", "rev-vdW-DF2 force constants of a molecule by finite differences in VASP, 2 runs (23 atoms): 1,029 to 2,402 s each on 16 vCPUs (AMD EPYC, Intel Xeon).", "single points on a molecule, up to r²SCAN+rVV10, in VASP (23 atoms): 206 s on 16 vCPUs (AMD EPYC).", "single points on a molecule, up to PBE0, in VASP (23 atoms): 138 s on 16 vCPUs (AMD EPYC)."]}